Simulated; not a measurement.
{"formula": "Ho2Si4CN6", "space_group": "P2_1/c", "property": "point defect", "of": {"defect": "C vacancy"}, "method": {"name": "DD-RSH-CAM supercell at one k-point, with the atoms held where r²SCAN left them after a search in PBEsol, and corrected for its size", "program": "VASP 6.6.1, with our DFT code for the band gap and the permittivities, and pydefect 0.10.1 for the correction", "known_error": "Seven anion vacancies' levels were 0.2 eV from measured ones on average."}, "notes": ["Charges from +4 to −4 were calculated, in a supercell of 104 atoms whose images lie 11.5 Å apart. There, at one mean-value k-point, away from Γ, VASP relaxed 25 defect structures with PBEsol, and then, with r²SCAN, the best at each charge that the defect held. A relaxation stops, often at its first step in the second functional, once it is predicted to gain under 4 meV more in the first or 8 meV in the second, and that gain is counted. One that runs out of steps may have up to 50 meV left. The size correction (after Kumagai and Oba) uses a static permittivity of 14.0 to 18.9 by axis.", "The remaining notes are on the crystal's structure and ground state.", "Ho is calculated as trivalent, with its 4f electrons held in the core, so their moment and levels are left out. Its PAW file is pslibrary's, regenerated with an added f projector that was set by agreement with VASP.", "The gap in r²SCAN is usually too narrow, but the 4f levels that are left out, above all Pr's and Tb's, can really lie inside a wide gap, and make the real one narrower still."], "caution": "Some of these results are doubtful; see the notes after them.", "values": {"host_band_gap_eV": 5.0, "stable_charges": [4, 2, 0, -1, -2, -4], "further_charges_may_be_stable": true, "transition_levels": [{"charges": "+4/+2", "above_valence_band_eV": 0.77, "below_conduction_band_eV": 4.24}, {"charges": "+2/0", "above_valence_band_eV": 2.67, "below_conduction_band_eV": 2.33}, {"charges": "0/-1", "above_valence_band_eV": 3.78, "below_conduction_band_eV": 1.23}, {"charges": "-1/-2", "above_valence_band_eV": 3.87, "below_conduction_band_eV": 1.14}, {"charges": "-2/-4", "above_valence_band_eV": 4.75, "below_conduction_band_eV": 0.25}]}, "structure": {"cell": {"a": 5.901, "b": 9.9, "c": 11.839, "beta": 119.6}, "sites": [["Ho", "4e", 0.1552, 0.0877, 0.4175], ["Ho", "4e", 0.1707, 0.0669, 0.9057], ["Si", "4e", 0.1786, 0.2269, 0.6589], ["Si", "4e", 0.2974, 0.7046, 0.8234], ["Si", "4e", 0.3354, 0.7124, 0.5792], ["Si", "4e", 0.4957, 0.521, 0.2502], ["C", "4e", 0.475, 0.7089, 0.247], ["N", "4e", 0.0056, 0.2099, 0.0014], ["N", "4e", 0.021, 0.2388, 0.2466], ["N", "4e", 0.2023, 0.0532, 0.6362], ["N", "4e", 0.2561, 0.5348, 0.7769], ["N", "4e", 0.4409, 0.5445, 0.6009], ["N", "4e", 0.4598, 0.7126, 0.9902]], "relaxed_in": "r²SCAN", "starting_structure": "a calculated one from the Materials Project"}, "ground_state": {"method": "r²SCAN", "program": "our DFT code", "energy_above_hull_meV_per_atom": 0, "magnetic_order_without_4f_moments": "none"}, "notes_on_the_results": {"notes": ["VASP then ran DD-RSH-CAM on nine of the defect's structures and on the perfect cell, with the atoms held. Those are the states that were stable in r²SCAN or might become so, and the hybrid hasn't tested any other charge. The valence-band top is the perfect cell's highest level, moved by r²SCAN's step from its k-point to the true top, and the gap of 5.0 eV is DD-RSH-CAM's by our DFT code. The 4f electrons of Ho are held in the core, so any band edge, level or trapping that they would bring is left out. DD-RSH-CAM's share of exact exchange falls from 100% at short range to 19% at long range, which is the inverse of the crystal's electronic permittivity, and is half way between at 0.3 Å.", "As the Fermi level rises through the gap, the defect's charge goes from +4 to +2, then 0, then −1, then −2, then −4. (+4/+2) lies 0.77 eV above the valence-band top and 4.24 eV below the conduction-band bottom. It takes more than one electron at once (negative U), and there the charge +3 lies 0.11 eV higher. (+2/0) lies 2.67 eV above the valence-band top and 2.33 eV below the conduction-band bottom. It takes more than one electron at once, but there the charge +1 lies 0.05 eV higher, so near that a negative U isn't shown. (0/−1) lies 3.78 eV above the valence-band top and 1.23 eV below the conduction-band bottom. (−1/−2) lies 3.87 eV above the valence-band top and 1.14 eV below the conduction-band bottom. (−2/−4) lies 4.75 eV above the valence-band top and 0.25 eV below the conduction-band bottom. It takes more than one electron at once, but there the charge −3 lies 0.03 eV higher, so near that a negative U isn't shown.", "Counting from the valence-band top, the study from r²SCAN's energies, in HSE06's gap of 4.4 eV, has (+4/+2) at 0.36 eV; (+2/+1) at 2.29 eV; (+1/0) at 2.31 eV; (0/−1) at 3.38 eV; (−1/−2) at 3.54 eV; (−2/−3) at 4.36 eV; (−3/−4) at 4.37 eV. That puts (+4/+2) 4.07 eV, (+2/+1) 2.13 eV, (+1/0) 2.11 eV, (0/−1) 1.04 eV, (−1/−2) 0.88 eV, (−2/−3) 0.06 eV and (−3/−4) 0.05 eV below HSE06's conduction-band bottom.", "At a charge of +4, its 4 nearest Si (at first 1.86 to 1.90 Å away) move about 0.45 Å outwards. At a charge of +2, its 4 nearest Si (at first 1.86 to 1.90 Å away) move about 0.15 Å outwards. At a charge of 0, its 4 nearest Si (at first 1.86 to 1.90 Å away) move by under 0.05 Å on average. At a charge of −1, with one unpaired electron and 55% of the atoms' spin on two Si and one N, its 4 nearest Si (at first 1.86 to 1.90 Å away) move by up to 0.2 Å inwards. At a charge of −2, its 4 nearest Si (at first 1.86 to 1.90 Å away) move by up to 0.1 Å outwards and 0.2 Å inwards.", "That near the conduction-band bottom, and at so high a charge, (−2/−4) may not lie in the gap at all, given the error of the correction for the cell's size.", "The study in r²SCAN has these doubts, which the hybrid hasn't tested. With the Fermi level at the valence-band top, N on C's site and a distant vacancy of N together cost 4.0 eV less, so there this vacancy may turn into such a pair.", "The charge −1 is stable by only 0.05 eV, which is within this method's error, so it may not be stable at all."]}, "run_times": {"this_property": ["Our DFT code, r²SCAN DFPT permittivity and Born charges with their ground state (52 atoms, 16 k-points, 72-point k-mesh for the field's response in a reduced basis): 18 min on 16 vCPUs (Intel Xeon).", "Our DFT code, RPA@r²SCAN dielectric matrix at one q-point with its ground state (52 atoms, 2 k-points, 2,509 empty bands, 100 eV screening cutoff): 4.0 min on 16 vCPUs (Intel Xeon).", "Our DFT code, DD-RSH-CAM single point (52 atoms, 8 k-points): 6.8 min on 16 vCPUs (Intel Xeon).", "Our DFT code, DD-RSH-CAM's screened stand-in single point with band energies (52 atoms, 8 k-points, bands at 2 k-points): 5.9 min on 16 vCPUs (Intel Xeon).", "Our DFT code, r²SCAN single point (52 atoms, 16 k-points): 12 s on 16 vCPUs (Intel Xeon).", "Our DFT code, HSE06 single point with band energies (52 atoms, 8 k-points, bands at 2 k-points): 5.1 min on 16 vCPUs (Intel Xeon).", "Our DFT code, r²SCAN single point with band energies (52 atoms, 45 k-points, bands at 4 k-points): 22 s on 16 vCPUs (Intel Xeon).", "Our DFT code, r²SCAN DFPT Γ-point phonons, permittivity and Born charges with their ground state (52 atoms, 16 k-points, 72-point k-mesh for the field's response in a reduced basis): 91 min on 16 vCPUs (Intel Xeon).", "pydefect, finite-size charge corrections, 38 runs: 1 to 4 s each on 4 vCPUs, summing to 83 s.", "Its runs, timed or not, include those on the perfect crystal, and the semilocal search for the defect's structures."]}}